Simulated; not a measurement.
{"formula": "VMnFe", "space_group": "P3m1", "property": "plasma frequency and Fermi velocity", "method": {"name": "r²SCAN", "program": "The DFT code and BoltzTraP2 26.3.1", "known_error": "In our tests on 28 metals, its plasma frequencies missed the measured ones by 13% in the median and were mostly too high, most of all in the magnets Fe and FeSn, at 1.7 and 2.6 times the measured."}, "notes": ["BoltzTraP2 interpolated the bands from 306 irreducible k-points. The sums over the Fermi surface are at 300 K, without spin–orbit coupling. The plasma frequency is Drude's, unscreened. All electrons are taken to have one mean free path λ, which isn't calculated. Correlations that make electrons heavier are left out.", "These are the figures of the magnetic order that is given, and can change much with that order.", "The remaining notes are on the crystal's structure and ground state.", "r²SCAN puts the magnetic metals Cr, Fe and Co too low in energy beside many of their compounds, so one that has been made can seem unstable, most of all where that element is among its competing phases.", "r²SCAN can give a metal moments that are too large, or that the real one lacks, and can choose the wrong order.", "r²SCAN's large moments on V made several metals' volumes over 5% too large in our tests."], "structure": {"cell": {"a": 4.131, "c": 5.072}, "sites": [["V", "1a", 0, 0, 0], ["V", "1b", "1/3", "2/3", 0.3561], ["Mn", "1a", 0, 0, 0.507], ["Mn", "1c", "2/3", "1/3", 0.1838], ["Fe", "1b", "1/3", "2/3", 0.8441], ["Fe", "1c", "2/3", "1/3", 0.6854]], "relaxed_in": "r²SCAN", "starting_structure": "a calculated one from the Alexandria database"}, "values": {"plasma_frequency_eV": 3.54, "rms_fermi_velocity_1e5_m_per_s": 3.92, "resistivity_times_mean_free_path_1e-16_ohm_m2": 16.8, "lowest_plasma_frequency_eV": 2.89, "highest_plasma_frequency_eV": 3.82, "resistivity_times_mean_free_path_along_best_axis_1e-16_ohm_m2": 14.5, "resistivity_times_mean_free_path_along_worst_axis_1e-16_ohm_m2": 24.3, "spin_polarisation_of_current_percent": 8}, "ground_state": {"method": "r²SCAN", "program": "dft", "energy_above_hull_meV_per_atom": 42, "magnetic_order": "ferrimagnetic"}, "notes_on_the_results": {"notes": ["The plasma frequency is 3.82 eV in the ab plane and 2.89 along c, with a root mean square of 3.54.", "The resistivity times λ is 14.5 × 10⁻¹⁶ Ω m² in the ab plane and 24.3 along c, with a harmonic mean of 16.8.", "The mean plasma frequency is 2.59 eV for the majority spin and 2.40 eV for the minority spin, which add in squares. In these sums the two spins have 0.20 and 0.19 states per eV and atom, with root-mean-square velocities of 4.05 and 3.78 × 10⁵ m/s. With one relaxation time, the current's spin polarisation is 8%, in favour of the majority spin."]}, "run_times": {"this_property": ["r²SCAN single point with band energies, 3 runs (6 atoms, 1,152 k-points, spin-polarised): from 15 s (bands at 101 k-points) to 23 s (bands at 306 k-points) on 16 vCPUs (AMD EPYC), summing to 58 s.", "BoltzTraP2, band interpolation and Boltzmann transport, 2 runs (6 atoms): 7 s (8 bands, 101 irreducible k-points) and 7 s (9 bands, 306 irreducible k-points) on 4 vCPUs (AMD EPYC).", "Together these used 16 vCPU-minutes."]}}